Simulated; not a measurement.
{"formula": "BeInAlSe4", "space_group": "I-4", "property": "spin–orbit splittings at the band edges", "method": {"name": "r²SCAN with spin–orbit coupling", "program": "dft", "known_error": "In our tests on 11 semiconductors with no atom heavier than tellurium, r²SCAN's split-off energies were typically 5% under the measured ones (in Carrier and Wei, arXiv:cond-mat/0403409), while its gaps are usually too narrow, and its spin splittings have had only one test against measurement (Sakano et al., arXiv:1205.3005)."}, "notes": ["The bands, and so the gap, were made self-consistent with spin–orbit coupling, with no atom moved.", "The remaining notes are on the crystal's structure and ground state.", "The gap in r²SCAN is typically 20 to 30% too narrow, by our tests."], "structure": {"cell": {"a": 5.577, "c": 10.839}, "sites": [["Be", "2a", 0, 0, 0], ["In", "2b", 0, 0, 0.5], ["Al", "2c", 0, 0.5, 0.25], ["Se", "8g", 0.2181, 0.2283, 0.869]], "relaxed_in": "r²SCAN", "starting_structure": "a calculated one, made by putting other elements into a structure from the Materials Project or the Crystallography Open Database and relaxing it with the learned potential PET-OMat"}, "values": {"r²SCAN_gap_without_the_coupling_eV": 2.15, "r²SCAN_gap_with_the_coupling_eV": 2.03, "valence_top_at": "Γ", "conduction_bottom_at": "Γ", "valence_split_off_energy_eV": 0.37, "valence_spin_splitting_meV": 0, "valence_spin_splitting_coefficient_α_eV_Å": "under 0.05", "conduction_spin_splitting_meV": 0, "conduction_spin_splitting_coefficient_α_eV_Å": 0.07}, "ground_state": {"method": "r²SCAN", "program": "dft", "energy_above_hull_meV_per_atom": 4, "magnetic_order": "none"}, "notes_on_the_results": {"notes": ["Without the coupling, the valence edge at Γ has three levels within 111 meV. With it, the second pair of levels there lies 67 meV lower than the first, and the third 419 meV lower. That fits one threefold level which the crystal field has split, with a split-off energy of 373 meV, though the levels' orbitals weren't examined.", "Without the coupling, the conduction edge isn't a threefold level that lies clear of the other bands, so it gets no split-off energy.", "Spins at the valence edge: the band's two branches lie within 1 meV of each other. Near Γ they have no splitting that is linear in k, or one with a coefficient under 0.05 eV Å. The fit gives about 0.021, which is too small to be resolved here.", "Spins at the conduction edge: the band's two branches lie within 1 meV of each other. Near Γ they part by 2αk, with a linear coefficient α of 0.07 eV Å across [0 0 1] and next to nothing along it. The spins turn the opposite way to k as k goes round the point, in Dresselhaus's pattern. Their component along any one axis makes up at most 50% of their squared length, with each direction of k weighted by its splitting squared. Rashba's pattern makes up 0% of the spins' squared length, with the same weights."]}, "run_times": {"this_property": ["r²SCAN+SOC single point with band energies (7 atoms, 4×4×4 k-mesh, with a search for the band edges over many further k-points): 21 s on 16 vCPUs (Intel Xeon)."]}}